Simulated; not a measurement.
{"formula": "Cs5BiMo4O16", "space_group": "C2/c", "property": "point defect", "of": {"defect": "Pb on Bi's site"}, "method": {"name": "r²SCAN supercell at one k-point, searched from several starting structures in PBEsol, corrected for its size, and set against HSE06's band edges", "program": "VASP 6.6.1, with our DFT code for the band edges and the permittivity, and pydefect 0.10.1 for the correction", "known_error": "Twenty-four acceptors' levels were 0.26 eV from measured ones on average, and mostly too deep; formation energies were 0.5 eV off for Schottky and Frenkel pairs, nearly all in halides, and a like calculation of neutral oxygen vacancies was 0.8 eV off."}, "notes": ["Charges from +1 to −1 were calculated, in a supercell of 104 atoms whose images lie 11.0 Å apart. There, at one mean-value k-point, away from Γ, VASP relaxed nine defect structures with PBEsol, and then, with r²SCAN, the best at each charge that the defect held. A relaxation stops, often at its first step in the second functional, once it is predicted to gain under 4 meV more in the first or 8 meV in the second, and that gain is counted. One that runs out of steps may have up to 50 meV left. The size correction (after Kumagai and Oba) uses a static permittivity of 7.6 to 14.1 by axis.", "Spin–orbit coupling is left out, and could move a level in the 6p shell of Pb by half an eV or more, though hardly one in its 6s shell.", "Only the nearest neighbours are listed, so longer bonds may be left out. In such a compound of Bi and Mo, HSE06's gap may be too wide as well as too narrow, and the levels' depths err with it. The edges' error also passes into the formation energies of charged states, and of those with a shallow or localised carrier.", "The remaining notes are on the crystal's structure and ground state.", "With spin–orbit coupling a gap in r²SCAN is usually too narrow, so it needn't be nearer the real one than the gap without."], "caution": "Some of these results are doubtful; see the notes after them.", "values": {"host_band_gap_eV": 4.87, "stable_charges": [-1], "further_charges_may_be_stable": true, "transition_levels": [], "formation_energy_with_fermi_level_at_valence_band_top_eV": {"-1": 2.48}, "formation_energy_with_fermi_level_in_mid_gap_eV": 0.05, "growth_for_these_energies": {"favours_the_defect": "most", "chemical_potentials_from_elements_at_0_K_eV": {"Pb": -2.05, "Bi": -2.19}, "in_equilibrium_with": ["O₂ gas at 1000 K and 1 bar", "solid Cs₂MoO₄ from the Materials Project", "solid Cs₂Mo₂O₇", "solid Cs₂PbMo₂O₈"]}}, "structure": {"cell": {"a": 8.393, "b": 25.449, "c": 10.475, "beta": 109.98}, "sites": [["Cs", "4e", 0, 0.0606, 0.25], ["Cs", "8f", 0.1106, 0.4405, 0.9434], ["Cs", "8f", 0.121, 0.1879, 0.948], ["Bi", "4e", 0, 0.3043, 0.25], ["Mo", "8f", 0.2094, 0.3122, 0.6386], ["Mo", "8f", 0.2247, 0.0725, 0.6468], ["O", "8f", 0.0027, 0.0753, 0.5799], ["O", "8f", 0.0268, 0.31, 0.4829], ["O", "8f", 0.1084, 0.1792, 0.4024], ["O", "8f", 0.1918, 0.363, 0.7453], ["O", "8f", 0.1893, 0.3658, 0.2648], ["O", "8f", 0.1996, 0.4388, 0.4862], ["O", "8f", 0.2119, 0.4809, 0.2419], ["O", "8f", 0.2284, 0.2511, 0.727]], "relaxed_in": "r²SCAN", "starting_structure": "a calculated one from the Materials Project"}, "ground_state": {"method": "r²SCAN", "program": "our DFT code", "energy_above_hull_meV_per_atom": 0, "magnetic_order": "none"}, "notes_on_the_results": {"notes": ["Aligned by the mean electrostatic potential, HSE06's valence-band top lies 0.55 eV below r²SCAN's, and its conduction-band bottom 0.30 eV above r²SCAN's, whose gap is 4.03 eV with the supercell's settings. These values leave out spin–orbit coupling, which narrows the ground state's gap by 0.45 eV. Unless it is said below, a deep level stays put while those edges move, so its depth changes by that edge's shift.", "At a charge of −1, it has 6 O at 2.38 to 2.81 Å, where Bi had 6 O at 2.20 to 2.62 Å. At a charge of +1, it has 6 O at 2.16 to 2.21 Å, where Bi had 6 O at 2.20 to 2.62 Å.", "The following capture's numbers are only for information, and aren't settled, since the energy of one of its two charges isn't. At a charge of 0 the defect can capture an electron from the conduction-band bottom, which frees 3.37 eV. The atoms then move, by 5.5 amu^½ Å in mass-weighted distance, and give 1.22 eV to phonons, so the emission peaks at 2.16 eV. Of that relaxation, 0.32 eV is the correction for the cell's size, mostly for the ions' polarisation beyond it. The motion and its forces are only those within the cell. By the forces that set off that motion, the phonons' mean energy is 58 meV, and so the Huang–Rhys factor is 21. That makes the band 0.63 eV wide at half its height in the cold, and 0.70 eV at 300 K. The two states' parabolas cross 0.96 eV up, which is the classical barrier to capture without light. Any error in HSE06's gap passes into these energies. This capture is at the level (0/−1), 1.50 eV above the valence-band top and 3.37 eV below the conduction-band bottom. That isn't among the levels above, since the state at a charge of 0 misses being stable by 0.04 eV where it comes nearest. In that state the hole traps itself. 31% of its orbital is on one Pb, with 43% in all on six O nearby. The Pb's 4 bonds to O, of 2.38 to 2.60 Å, shorten by between 0.08 and 0.21 Å. Farther out, two O at 2.81 Å move most, by 0.46 Å inwards.", "At a charge of +1, but for the move of the valence-band top to HSE06's, holes are bound hardly more deeply than in the perfect crystal, if at all, and may lie on the host. So that charge isn't counted. Whether a charge more positive than −1 is stable isn't known, since that turns on an energy that this method can't give.", "These numbers aren't settled, and are only for information. With the Fermi level at the valence-band top, the formation energy came out at −0.59 eV at a charge of +1 and 0.98 eV at 0. Counted from the valence-band top, the runs put the level (+1/−1) at 1.54 eV.", "O₂ is taken as no richer than at 1000 K and 1 bar, and all else is at 0 K. With the Fermi level less than 2.39 eV below the conduction-band bottom its energy is below zero, so it would form until it had pushed the Fermi level back.", "The remaining notes are on the crystal's structure and ground state.", "The ground state's band edges weren't searched for again with spin–orbit coupling, so its gap with that may be too wide.", "Without spin–orbit coupling, a wide gap in r²SCAN of an oxide of Bi is typically within about 10% of the measured edge of absorption."]}, "run_times": {"this_property": ["Our DFT code, r²SCAN single point (52 atoms, 10 k-points): 12 s on 16 vCPUs (AMD EPYC).", "Our DFT code, HSE06 single point with band energies (52 atoms, 6 k-points, bands at 1 k-point): 6.3 min on 32 vCPUs (Intel Xeon).", "Our DFT code, r²SCAN single point with band energies (52 atoms, 20 k-points, bands at 4 k-points): 53 s on 16 vCPUs (Intel Xeon).", "Our DFT code, r²SCAN DFPT Γ-point phonons, permittivity and Born charges with their ground state (52 atoms, 10 k-points, further k-points of its own for the field's response): 4.5 min on 16 vCPUs (AMD EPYC).", "pydefect, finite-size charge corrections, 14 runs: 2 to 3 s each on 4 vCPUs, summing to 33 s.", "Its runs, timed or not, include those on the perfect crystal, and any on an element, but not those behind its hull of competing phases."]}}